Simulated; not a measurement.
{"formula": "SrFeB", "space_group": "P4/nmm", "property": "one free layer's structure and bands, and the energy to peel it off the crystal", "method": {"name": "r²SCAN+rVV10", "program": "dft", "known_error": "Layers with moments or a Hubbard U are all but untested against measurement, and in our tests of r²SCAN+rVV10 on others its exfoliation energies lay within the wide scatter of measurements for three crystals and 35% under the one measurement for a fourth, and of gapless layers only graphene has been compared, whose work function it put 0.3 eV too low."}, "notes": ["The layer's values leave out spin–orbit coupling.", "The free layer keeps the order of spins that it has within the crystal, though the crystal as a whole is antiferromagnetic, and no other was tried.", "r²SCAN can give a metal moments that the real one lacks, so the layer's may be false, and so may the bands that it has with them.", "The layer was relaxed with about 14 Å of vacuum between its images, keeping its symmetry, and wasn't tested for distortions or unstable vibrations. Its cell is converged to about 0.3% by its stress, with any steps made between relaxations in fixed cells.", "The space group and the ground state are the bulk crystal's, as are the sizes of the errors in the later notes, though their warnings about the method hold for the layer too.", "The remaining notes are on the crystal's structure and ground state.", "r²SCAN puts the magnetic metals Cr, Fe and Co too low in energy beside many of their compounds, so one that has been made can seem unstable, most of all where that element is among its competing phases.", "r²SCAN+rVV10 can give a metal moments that are too large, or that the real one lacks, and can choose the wrong order."], "caution": "Some of these results are doubtful; see the notes after them.", "structure": {"free_layer": {"layer_group_in_its_standard_setting": "p4/nmm", "cell": {"a": 3.699, "b": 3.699, "gamma": 90.0}, "columns": ["element", "x", "y", "height_Å", "moment_within_its_sphere_μB"], "atoms": [["Sr", 0.0, 0.0, -2.468, 0.07], ["Sr", 0.5, 0.5, 2.468, 0.07], ["Fe", 0.0, 0.5, 0.0, 1.03], ["Fe", 0.5, 0.0, 0.0, 1.03], ["B", 0.5, 0.5, -0.734, -0.09], ["B", 0.0, 0.0, 0.734, -0.09]], "relaxed_in": "r²SCAN+rVV10"}, "bulk_crystal": {"origin_choice": 2, "cell": {"a": 3.699, "c": 8.757}, "sites": [["Sr", "2c", 0.25, 0.25, 0.2887], ["Fe", "2a", 0.75, 0.25, 0], ["B", "2c", 0.25, 0.25, 0.9173]], "relaxed_in": "r²SCAN+rVV10", "starting_structure": "a calculated one from the Alexandria database"}}, "values": {"exfoliation_energy_meV_per_Å2": 71.5, "exfoliation_energy_meV_per_atom": 163, "layer_band_gap_eV": 0.0, "layer_states_at_fermi_level_per_eV_per_atom": 0.68, "layer_work_function_eV": 3.12, "layer_magnetic_order": "ferromagnetic", "layer_net_moment_μB_per_formula_unit": 1.58, "layer_thickness_between_outermost_nuclei_Å": 4.94, "layer_strain_when_freed_percent": 0.0, "layer_spacing_in_the_crystal_Å": 8.76, "shortest_contact_between_layers_Å": 4.53}, "ground_state": {"method": "r²SCAN+rVV10", "program": "dft", "energy_above_hull_meV_per_atom": 148, "magnetic_order": "antiferromagnetic"}, "notes_on_the_results": {"notes": ["Those differ slightly, which adds to the error of any difference between the runs, and can by itself fail a check.", "The shortest contact between the crystal's layers is Sr–Sr, which may be partly a chemical bond, unlike those in the van der Waals crystals of our tests."]}, "run_times": {"this_property": ["r²SCAN+rVV10 single point, 2 runs (12 atoms, 900 k-points, spin-polarised): 21 s to 2.3 min each on 16 vCPUs.", "r²SCAN+rVV10 single point, 2 runs (6 atoms, 225 k-points, spin-polarised, cell with vacuum): 69 to 72 s each on 4 vCPUs (Intel Xeon).", "r²SCAN+rVV10 relaxation in a fixed cell, 2 runs (6 atoms, 225 k-points, spin-polarised, cell with vacuum): 36 s (5 steps) and 50 s (4 steps) on 16 vCPUs.", "r²SCAN+rVV10 single point with band energies (6 atoms, 225 k-points, bands at 100 k-points, spin-polarised, cell with vacuum): 18 s on 16 vCPUs (AMD EPYC).", "Together these used 80 vCPU-minutes."]}}